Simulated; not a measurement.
{"reaction": "[Cr(C₆H₅O₂)(H₂O)₄]²⁺ ⇌ [Cr(C₆H₄O₂)(H₂O)₄]⁺ + H⁺", "what": "Loss of a proton from Cr(III) with 1 × catecholate, at a net charge of +2", "ligand": {"name": "catecholate", "as_a_neutral_molecule": "C₆H₆O₂", "SMILES_without_its_movable_protons,_and_with_its_donors_numbered": "[O-:1]c1ccccc1[O-:2]"}, "about": "An equilibrium in water at 25 °C and infinite dilution, of the sort that decides what wet etches, cleans and polishes dissolve and keep in solution. A complex here has one central atom, and is given in its lowest form found, with whatever number of bound waters that has. Ions and ligands are crossed to fill series, so many of these species would really precipitate, polymerise or react further, or form too slowly to be seen, and none of that is considered.", "series": ["Loss of a proton from M(III) with 1 × catecholate, at a net charge of +2", "Loss of a proton from Cr(III) with 1 × L, at a net charge of +2", "Loss of a proton from Cr(III) with n × catecholate, at a net charge of +4 − 2n", "Loss of a proton from Cr(III) with 1 × catecholate, at a net charge of q"], "method": {"solvent": "There are two models of the water, both inside a continuum. The fuller one gives each solute 12 explicit outer waters, beyond any that are bound to its centre. The other has no outer waters. The continuum has no hydrogen bonds, and hydrates small or highly charged ions too weakly, so without outer waters a reaction that neutralises charge is often too favourable by many powers of ten.", "structures": "The learned potential OrbMol-v2, with a cheap continuum and corrections from DFT, searched the number of bound waters, the donors, the protons' places, the shape and the conformation. The lowest forms were then relaxed in B3LYP-D4 by PySCF, in C-PCM water with SMD's radii, with def2-SVP on H to F, def2-TZVP on heavier atoms (less the main groups' f functions), and diffuse functions on N, chalcogens and halogens. They were ranked by their free energy in ωB97M-V, the main method, less 8 kJ/mol for each bound water, which is our estimate of its gain from outer waters. The lowest was given outer waters, as were any close second and any likely form with one or two more bound waters, which may last only among outer ones. The lowest of those was then taken, by that method and the potential's vibrations, or by DFT's own where those were in doubt. It's used in every method. The model with no outer waters uses the form from which that cluster was begun, which needn't be its own lowest. Except under its clusters, a species is described below as it is with no outer waters.", "outer_waters": "The learned potential searched about 250 arrangements of the outer waters on that form, and B3LYP-D4 relaxed the whole of the likeliest cluster in which the solute keeps its protons and ligands. Its vibrations are from one-sided differences of DFT's forces, less the potential's estimate of their anharmonic error. A solute X has the chemical potential of X(H₂O)₁₂, less that of (H₂O)₁₂ at a twelfth of the liquid's concentration. One minimum so stands for the liquid's many arrangements. Bound waters may come off as it relaxes, which leaves more than 12 outer ones, and those further ones are subtracted at water's own chemical potential. The solute's conformation isn't searched again among the waters, so it may keep an inner hydrogen bond that they would really open. A free ligand, or an ion with only water's ligands, usually has the mean of two or three independent searches. Any CCSD(T) value with outer waters is ωB97M-V's, plus what CCSD(T) changes in the reaction without them, in which each proton is for this counted as H₃O⁺ less H₂O. There is none if a species has another form among the waters.", "free_energies": "All methods share the terms for nuclear motion: a rigid rotor with B3LYP-D4's unscaled harmonic vibrations, from differences of its forces, with Grimme's free-rotor entropy for modes under about 100 cm⁻¹. Small imaginary wavenumbers, which waters' nearly free turns often give, count as real. The terms include the spin's multiplicity and the symmetry number, which for a complex and its clusters is that of its donors on the nearest ideal polyhedron, halved if it's chiral and its ligand isn't. A linear complex has the whole molecule's, if that is larger. Other forms, conformers and orbital degeneracy aren't counted. Solutes are at 1 mol/L, and water is the pure liquid.", "energies": "Final energies are single points by PySCF, in the def2-TZVPD basis with density fitting, in SMD's continuum of water at 25 °C, with SMD18's radii for Br and I and at least 2 Å for each metal. Elements past Kr have def2's scalar-relativistic core potentials, and there is no other relativity, no spin–orbit coupling and no counterpoise correction. The second continuum is C-PCM, with 1.2 times the van der Waals radii (1.32 Å for H, and at least 2.4 Å for metals) and no surface tensions. The values in a vacuum are on the same structures. There most ions with two or more negative charges don't bind their last electrons, which only the basis holds in. Open shells are unrestricted. Several fillings of the centre's open shell were tried where its levels lie close.", "water": "With outer waters, a water molecule's chemical potential is the step from (H₂O)₁₂ to (H₂O)₁₃, by the means of about 16 searches of each. Without them, it's that of one molecule in the continuum, at 55.34 mol/L.", "protons": "With outer waters, the proton's chemical potential is calculated, as the step from (H₂O)₁₂ to H⁺(H₂O)₁₂. Without them it isn't calculated: its hydration free energy is −1112.5 kJ/mol, which Tissandier and colleagues derived from measurements (as given by Kelly, Cramer and Truhlar, J. Phys. Chem. B 111, 408).", "properties": "Charges, spins and Wiberg's bond orders are of ωB97M-V's orbitals in SMD, in intrinsic atomic orbitals that are built on the free atoms' Hartree–Fock orbitals. The frontier levels are that calculation's too, where the lowest empty one is often a diffuse state, and the dipole is about the centre of mass.", "tests": "Of 464 species that were searched again with twice the starts, 13 came out over 14 kJ/mol lower with outer waters, which is 2.5 powers of ten in a constant, and 13 as much higher. The largest fall was 25 kJ/mol. Of 925 searches of outer waters on ions that had several, 1 ended over 25 kJ/mol above their middle one, or the lower of two. Such a stray is left out, but wouldn't be noticed in a complex with a ligand, which nearly always has only one. In 189 reactions with no outer waters, ωB97M-V/def2-QZVPPD was 2.9 kJ/mol from the main method on average (4.2% of their free energies' mean size). In 189 reactions with no outer waters, ωB97M-V by Psi4 was 0.9 kJ/mol from the main method on average (1.3% of their free energies' mean size).", "runs": "The runs below include those on rival forms, whose warnings needn't apply to the forms that are used."}, "results": [{"model": "with 12 outer waters", "equation": "[Cr(C₆H₅O₂)(H₂O)₄]²⁺ ⇌ [Cr(C₆H₄O₂)(H₂O)₄]⁺ + H⁺", "known_error": "Against 183 pKa values of complexes and oxoacids that were measured, or follow from measured constants, ωB97M-V's values with 12 outer waters were 1.6 powers of ten off on average (26% of their mean size), with a mean error of −0.3. The other methods' average misses were: PBE0-D3(BJ) 2.2, r²SCAN-D4 2.6, CCSD(T) 2.1 (on 81). Between like-charged cases that differ only in the ion or the ligand, the 1548 changes were off by 55% of their measured mean size, and 90% of the 1221 of a power of ten or more had the right sign. Within one oxidation state, the 563 changes were off by 80% of their measured mean size, and 85% of the 362 of a power of ten or more had the right sign. The check of ωB97M-V, whose marks were 2 powers of ten, 50% and 85%, was missed. For the 27 with this case's charges, the mean error was −0.4, with a standard deviation of 1.6. For the 7 with this ion, the mean error was −0.6, with a standard deviation of 1.5. Too few have this ligand to give an error for those.", "scatter": "Independent searches of one solute's outer waters scatter by about 6 kJ/mol, which here is a standard deviation of about 1.4 in the value.", "pKa": {"ωB97M-V": 0.5, "PBE0-D3(BJ)": -0.5, "r²SCAN-D4": -1.6}, "agreement": "The 3 methods differ in sign, and span 2.1. They share the structures and the model of the water, whose errors aren't in that spread."}, {"model": "with no outer waters", "equation": "[Cr(C₆H₅O₂)(H₂O)₄]²⁺ ⇌ [Cr(C₆H₄O₂)(H₂O)₄]⁺ + H⁺", "known_error": "Against 184 pKa values of complexes and oxoacids that were measured, or follow from measured constants, ωB97M-V's values with no outer waters were 3.7 powers of ten off on average (61% of their mean size), with a mean error of −1.6. The other methods' average misses were: PBE0-D3(BJ) 3.7, r²SCAN-D4 3.6, LC-ωPBE-D3(BJ) 3.8, CCSD(T) 4.3 (on 98). Between like-charged cases that differ only in the ion or the ligand, the 1583 changes were off by 91% of their measured mean size, and 87% of the 1256 of a power of ten or more had the right sign. Within one oxidation state, the 564 changes were off by 118% of their measured mean size, and 85% of the 363 of a power of ten or more had the right sign. The check of ωB97M-V, whose marks were 2 powers of ten, 50% and 85%, was missed. For the 27 with this case's charges, the mean error was −3.1, with a standard deviation of 2.6. For the 7 with this ion, the mean error was −4.5, with a standard deviation of 3.0. Too few have this ligand to give an error for those.", "pKa": {"ωB97M-V": -6.9, "PBE0-D3(BJ)": -5.0, "r²SCAN-D4": -7.0, "LC-ωPBE-D3(BJ)": -4.2}, "agreement": "The 4 methods agree in sign, and span 2.8, or 41% of ωB97M-V's value. They share the structures and the model of the water, whose errors aren't in that spread.", "in_another_continuum": {"ωB97M-V in C-PCM": -10.9}}], "free_energy's_parts_kJ_per_mol": {"ωB97M-V energy in a vacuum": 602.6, "ωB97M-V SMD solvation": 522.7, "the protons' cited hydration": -1112.5, "B3LYP-D4 nuclear motion, with spin and symmetry": -52.3, "total with no outer waters": -39.6, "ωB97M-V change to the model with outer waters": 42.4, "total with 12 outer waters": 2.8}, "species": [{"species": "[Cr(C₆H₅O₂)(H₂O)₄]²⁺", "spin": "quartet", "spins_tried": ["quartet"], "ωB97M-V_⟨S²⟩": 3.766, "coordination_number": 6, "shape": "octahedral", "opposite_each_other": ["H₂O and H₂O", "H₂O and phenolic O of C₆H₅O₂", "H₂O and phenolic OH of C₆H₅O₂"], "bonds_to_the_centre": [{"donor": "phenolic O of C₆H₅O₂", "B3LYP-D4_lengths_Å": [1.882], "ωB97M-V_bond_orders": [0.62]}, {"donor": "phenolic OH of C₆H₅O₂", "B3LYP-D4_lengths_Å": [2.02], "ωB97M-V_bond_orders": [0.32]}, {"donor": "H₂O", "B3LYP-D4_lengths_Å": [2.008, 2.013, 2.017, 2.046], "ωB97M-V_bond_orders": [0.35, 0.34, 0.34, 0.28]}], "ωB97M-V_charges_e": {"Cr": 1.58, "C₆H₅O₂": -0.38, "H₂O, on average": 0.2}, "ωB97M-V_spin_on_the_centre": 2.91, "the_ligands'_movable_protons_are_on": {"phenolic O, bound to the centre": 1}, "most_positive_proton": {"on": "O", "ωB97M-V_charge_e": 0.456, "B3LYP-D4_bond_length_Å": 0.975}, "ωB97M-V_levels_eV": {"highest filled": -8.424, "lowest empty": -0.147}, "ωB97M-V_dipole_D": 16.8, "ωB97M-V_SMD_solvation_energy_kJ_per_mol": -916.4, "B3LYP-D4_zero_point_energy_kJ_per_mol": 526.6, "symmetry_number": 1, "searched": {"relaxations by the learned potential": 176, "constitutions ranked by DFT": 9, "forms that DFT began to relax": 9}, "other_forms": [{"form": "[Cr(C₆H₅O₂)(H₂O)₅]²⁺", "spin": "quartet", "shape": "octahedral", "donors": {"phenolic O of C₆H₅O₂": 1, "H₂O": 5}, "the_ligands'_movable_protons_are_on": {"phenolic O": 1}, "free_energy_above_it_with_no_outer_waters_kJ_per_mol": {"ωB97M-V": 0.0, "PBE0-D3(BJ)": -3.6, "r²SCAN-D4": -5.7, "LC-ωPBE-D3(BJ)": 3.5}}], "B3LYP-D4_harmonic_wavenumbers_cm⁻¹": "43 92 103 107 108 126 152 161 170 174 182 188 211 241 256 290 314 326 389 405 435 444 459 478 496 503 506 513 553 567 610 662 696 725 734 751 754 765 802 868 879 962 1008 1038 1106 1147 1173 1228 1285 1301 1377 1489 1517 1586 1587 1589 1592 1634 1662 3185 3196 3202 3208 3710 3713 3716 3718 3721 3784 3788 3790 3793", "B3LYP-D4_atoms_Å": "Cr 0.000 0.000 0.000; O -1.402 0.487 1.369; C -1.498 -0.477 2.380; C -2.329 -0.374 3.483; C -2.342 -1.439 4.396; C -1.537 -2.563 4.176; C -0.703 -2.647 3.054; C -0.672 -1.587 2.139; O 0.107 -1.565 1.040; H -2.949 0.514 3.624; H -2.985 -1.385 5.277; H -1.554 -3.390 4.889; H -0.068 -3.519 2.881; O -0.228 1.778 -0.987; O 1.393 -0.567 -1.331; O -1.387 -0.839 -1.200; O 1.471 0.864 1.070; H -1.626 1.395 1.645; H -1.112 2.184 -0.995; H 0.106 1.824 -1.900; H 2.289 -0.722 -0.983; H 1.175 -1.330 -1.895; H -2.069 -0.250 -1.570; H -1.852 -1.616 -0.842; H 1.465 1.836 1.126; H 1.618 0.530 1.972", "forms_compared_with_outer_waters": {"about": "Each is from its own search, and as DFT left it. Their free energies are by ωB97M-V and the learned potential's vibrations, and are unsure by about 10 kJ/mol. ", "forms": [{"form": "[Cr(C₆H₅O₂)(H₂O)₄]²⁺", "spin": "quartet", "shape": "octahedral", "donors": {"phenolic OH of C₆H₅O₂": 1, "phenolic O of C₆H₅O₂": 1, "H₂O": 4}, "the_ligands'_movable_protons_are_on": {"phenolic O, bound to the centre": 1}, "free_energy_kJ_per_mol": 0}, {"form": "[Cr(C₆H₅O₂)(H₂O)₅]²⁺", "spin": "quartet", "shape": "octahedral", "donors": {"phenolic O of C₆H₅O₂": 1, "H₂O": 5}, "the_ligands'_movable_protons_are_on": {"phenolic O": 1}, "free_energy_kJ_per_mol": 15}]}, "its_clusters_with_outer_waters": [{"hydrogen_bonds_given_to_the_outer_waters": 9, "hydrogen_bonds_taken_from_them": 3, "ωB97M-V_charge_on_them_e": 0.73, "B3LYP-D4_bonds_to_the_centre_Å": {"phenolic O of C₆H₅O₂": [1.957], "phenolic OH of C₆H₅O₂": [2.006], "H₂O": [1.977, 2.007, 2.008, 2.03]}, "ωB97M-V_chemical_potential_less_that_with_no_outer_waters_kJ_per_mol": -88.1}], "the_first_cluster's_B3LYP-D4_atoms_Å": "Cr 0.000 0.000 0.000; O -0.957 0.927 1.500; C -1.290 0.084 2.538; C -1.958 0.486 3.688; C -2.254 -0.479 4.663; C -1.885 -1.814 4.467; C -1.213 -2.207 3.301; C -0.908 -1.253 2.326; O -0.252 -1.543 1.177; H -2.240 1.532 3.817; H -2.777 -0.180 5.574; H -2.120 -2.562 5.228; H -0.918 -3.246 3.140; O 0.152 1.705 -1.050; O 0.929 -1.017 -1.418; O -1.794 -0.364 -0.876; O 1.792 0.416 0.802; H -0.911 1.946 1.717; H -0.580 2.376 -0.943; H 0.316 1.607 -2.029; H 1.793 -1.474 -1.187; H 0.384 -1.661 -1.966; H -1.808 -0.225 -1.873; H -2.073 -1.305 -0.733; H 1.849 1.273 1.330; H 2.158 -0.316 1.350; O 0.479 1.443 -3.682; H 1.289 0.995 -3.968; H 0.456 2.313 -4.161; O 3.154 -2.288 -0.773; H 3.046 -2.296 0.207; H 3.950 -1.762 -0.940; O 1.890 2.673 2.139; H 0.996 3.077 2.043; H 2.506 3.309 1.745; O -0.592 -2.639 -2.855; H -1.152 -2.958 -2.117; H -1.111 -1.916 -3.264; O -0.758 3.398 1.862; H -1.316 3.776 2.592; H -1.149 3.689 1.005; O -1.910 -3.026 -0.409; H -2.595 -3.547 0.035; H -1.257 -2.767 0.283; O -3.715 1.575 -0.195; H -3.937 1.544 0.748; H -3.095 0.826 -0.333; O 2.342 -2.053 1.824; H 1.367 -2.124 1.694; H 2.540 -2.422 2.698; O -1.822 3.459 -0.629; H -2.063 4.120 -1.295; H -2.612 2.866 -0.508; O -1.720 -0.140 -3.494; H -0.961 0.465 -3.690; H -2.485 0.207 -3.976; O 0.306 3.859 -4.895; H 0.219 3.811 -5.861; H 1.086 4.418 -4.748; O -2.221 4.355 3.924; H -3.140 4.042 3.911; H -2.294 5.323 3.954"}, {"species": "[Cr(C₆H₄O₂)(H₂O)₄]⁺", "spin": "quartet", "spins_tried": ["quartet"], "ωB97M-V_⟨S²⟩": 3.768, "coordination_number": 6, "shape": "octahedral", "opposite_each_other": ["H₂O and H₂O", "H₂O and phenolic O of C₆H₄O₂", "H₂O and phenolic O of C₆H₄O₂"], "bonds_to_the_centre": [{"donor": "phenolic O of C₆H₄O₂", "B3LYP-D4_lengths_Å": [1.899, 1.9], "ωB97M-V_bond_orders": [0.58, 0.58]}, {"donor": "H₂O", "B3LYP-D4_lengths_Å": [2.044, 2.045, 2.067, 2.076], "ωB97M-V_bond_orders": [0.31, 0.31, 0.27, 0.26]}], "ωB97M-V_charges_e": {"Cr": 1.53, "C₆H₄O₂": -1.22, "H₂O, on average": 0.17}, "ωB97M-V_spin_on_the_centre": 2.9, "most_positive_proton": {"on": "O", "ωB97M-V_charge_e": 0.445, "B3LYP-D4_bond_length_Å": 0.972}, "ωB97M-V_levels_eV": {"highest filled": -7.617, "lowest empty": 0.444}, "ωB97M-V_dipole_D": 18.82, "ωB97M-V_SMD_solvation_energy_kJ_per_mol": -393.7, "B3LYP-D4_zero_point_energy_kJ_per_mol": 492.1, "symmetry_number": 2, "searched": {"relaxations by the learned potential": 528, "constitutions ranked by DFT": 36, "forms that DFT began to relax": 14}, "B3LYP-D4_harmonic_wavenumbers_cm⁻¹": "31i 39 60 100 103 111 130 145 159 164 175 180 210 243 302 312 326 365 383 397 408 432 448 464 522 527 535 562 577 638 655 661 664 687 717 756 762 817 868 871 946 989 1035 1104 1144 1209 1276 1280 1371 1476 1506 1578 1581 1584 1588 1627 1627 3171 3178 3186 3194 3722 3724 3732 3736 3794 3796 3806 3810", "B3LYP-D4_atoms_Å": "Cr 0.000 0.000 0.000; O -1.779 0.470 -0.474; C -2.454 0.995 0.574; C -3.776 1.441 0.517; C -4.376 1.970 1.673; C -3.658 2.052 2.870; C -2.327 1.605 2.933; C -1.726 1.077 1.789; O -0.453 0.619 1.737; H -4.327 1.372 -0.425; H -5.410 2.320 1.629; H -4.130 2.465 3.765; H -1.755 1.663 3.863; O 1.938 -0.497 0.554; O -0.496 -1.919 0.498; O 0.752 1.837 -0.492; O 0.410 -0.605 -1.933; H 2.186 -1.436 0.524; H -1.005 -2.412 -0.170; H -0.355 -0.809 -2.499; H 0.671 2.093 -1.427; H -0.996 -1.999 1.329; H 2.661 -0.009 0.125; H 0.389 2.578 0.023; H 1.047 -1.329 -2.060", "its_clusters_with_outer_waters": [{"hydrogen_bonds_given_to_the_outer_waters": 8, "hydrogen_bonds_taken_from_them": 5, "ωB97M-V_charge_on_them_e": 0.39, "B3LYP-D4_bonds_to_the_centre_Å": {"phenolic O of C₆H₄O₂": [1.95, 1.952], "H₂O": [2.006, 2.015, 2.034, 2.049]}, "ωB97M-V_chemical_potential_less_that_with_no_outer_waters_kJ_per_mol": -52.8}], "the_first_cluster's_B3LYP-D4_atoms_Å": "Cr 0.000 0.000 0.000; O -1.867 0.158 -0.547; C -2.614 0.739 0.421; C -3.956 1.089 0.260; C -4.653 1.675 1.329; C -4.011 1.908 2.549; C -2.661 1.558 2.717; C -1.964 0.976 1.658; O -0.660 0.599 1.735; H -4.446 0.900 -0.698; H -5.703 1.949 1.201; H -4.557 2.364 3.379; H -2.146 1.732 3.665; O 1.893 -0.174 0.669; O -0.263 -1.953 0.505; O 0.261 1.916 -0.534; O 0.579 -0.630 -1.861; H 2.279 -1.092 0.638; H -1.066 -2.329 0.041; H -0.136 -0.502 -2.534; H 0.250 2.157 -1.504; H -0.393 -2.069 1.475; H 2.581 0.440 0.274; H 0.933 2.483 -0.071; H 0.909 -1.582 -1.902; O 3.661 1.486 -0.389; H 3.379 1.425 -1.330; H 3.238 2.298 -0.036; O -2.430 -2.518 -0.911; H -2.468 -1.535 -0.925; H -2.092 -2.765 -1.803; O 1.775 -3.441 2.966; H 1.362 -4.318 2.963; H 1.034 -2.811 3.110; O 2.040 3.359 0.858; H 1.727 3.040 1.749; H 1.943 4.323 0.860; O -1.571 0.290 -3.214; H -1.955 0.308 -2.303; H -2.202 -0.184 -3.775; O 0.201 2.460 -3.146; H 1.073 2.048 -3.324; H -0.452 1.764 -3.374; O 2.840 -2.681 0.605; H 2.472 -3.040 1.457; H 3.802 -2.780 0.665; O 0.993 2.265 3.082; H 1.616 1.710 3.575; H 0.385 1.628 2.625; O 2.588 1.004 -2.910; H 3.128 0.572 -3.589; H 1.970 0.315 -2.576; O -0.332 -1.628 3.228; H -1.128 -1.830 3.741; H -0.460 -0.714 2.865; O 1.639 -3.036 -1.848; H 2.076 -3.022 -0.963; H 0.979 -3.744 -1.793; O -1.397 -3.131 -3.417; H -0.477 -2.824 -3.435; H -1.342 -4.078 -3.618"}], "run_times": ["a search by a learned potential (OrbMol-v2, with a cheap continuum), with single points and forces by B3LYP-D4 in C-PCM water in PySCF, 3 runs (28 to 29 atoms): 1,149 to 1,234 s each on 8 vCPUs (AMD EPYC).", "relaxation of the likeliest forms by B3LYP-D4 in C-PCM water, in PySCF, 3 runs (28 to 29 atoms): 1,266 to 1,760 s each on 16 vCPUs (AMD EPYC, Intel Xeon).", "a search by a learned potential (OrbMol-v2, with a cheap continuum), with single points by B3LYP-D4 in C-PCM water in PySCF, 2 runs (3 to 28 atoms): 18 to 788 s each on 8 vCPUs (AMD EPYC).", "relaxation of the likeliest forms by B3LYP-D4 in C-PCM water, in PySCF (3 atoms): 17 s on 4 vCPUs (AMD EPYC).", "vibrations by B3LYP-D4 in C-PCM water, in PySCF (3 atoms): 5 s on 4 vCPUs (AMD EPYC).", "def2-TZVPD single points in PySCF, in four functionals in SMD water, and in ωB97M-V also in C-PCM and a vacuum, 4 runs (3 to 25 atoms): 11 to 1,385 s each on 4 vCPUs (AMD EPYC).", "def2-TZVPD single points in PySCF, in four functionals in SMD water, and in ωB97M-V also in C-PCM and a vacuum, 5 runs (26 to 29 atoms): 1,168 to 1,533 s each on 8 vCPUs (AMD EPYC, Intel Xeon).", "vibrations by B3LYP-D4 in C-PCM water, in PySCF (29 atoms): 1,269 s on 32 vCPUs (AMD EPYC).", "vibrations by B3LYP-D4 in C-PCM water, in PySCF, 2 runs (25 to 26 atoms): 1,069 to 1,456 s each on 16 vCPUs (AMD EPYC).", "a search of outer waters by a learned potential (OrbMol-v2, with a cheap continuum), 3 runs (61 to 65 atoms): 852 to 1,421 s each on 32 vCPUs (AMD EPYC, Intel Xeon).", "relaxation with outer waters by B3LYP-D4 in C-PCM water, in PySCF, 3 runs (61 to 65 atoms): 1,068 to 3,808 s each on 32 vCPUs (AMD EPYC).", "def2-TZVPD single points in PySCF, in three functionals in SMD water, 3 runs (61 to 65 atoms): 1,846 to 2,319 s each on 32 vCPUs (AMD EPYC).", "vibrations with outer waters by B3LYP-D4 in C-PCM water, in PySCF, 10 runs (61 to 62 atoms): 1,729 to 2,452 s each on 32 vCPUs (AMD EPYC, Intel Xeon)."]}